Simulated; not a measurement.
{"formula": "Zr2Co", "space_group": "I4/mcm", "property": "altermagnetism and spin splitting", "method": {"name": "r²SCAN", "program": "dft", "known_error": "Its classing of a given order agreed with a second analysis for all 137 antiferromagnets in our tests, so it is as sure as the calculated order and structure."}, "notes": ["The remaining notes are on the crystal's structure and ground state.", "r²SCAN puts the magnetic metals Cr, Fe and Co too low in energy beside many of their compounds, so one that has been made can seem unstable, most of all where that element is among its competing phases.", "r²SCAN can give a metal moments that are too large, or that the real one lacks, and can choose the wrong order."], "caution": "The crystal's structure or ground state is in some doubt; see the notes after the results.", "structure": {"cell": {"a": 6.318, "c": 5.598}, "sites": [["Zr", "8h", 0.1752, 0.6752, 0], ["Co", "4a", 0, 0, 0.25]], "relaxed_in": "r²SCAN", "starting_structure": "a measured one from the Crystallography Open Database"}, "values": {"is_altermagnet": false, "largest_spin_moment_within_a_sphere_μB": 0.87}, "ground_state": {"method": "r²SCAN", "program": "dft", "energy_above_hull_meV_per_atom": 46, "magnetic_order": "antiferromagnetic"}, "notes_on_the_results": {"notes": ["In the calculated order, spins are opposed in all of the Co–Co pairs at 2.80 Å. The real crystal's pattern can be another.", "It isn't an altermagnet, since a translation takes one spin's atoms to the other's, which makes the two spins' bands the same at every k-point. None of the orders that were searched is one.", "The remaining notes are on the crystal's structure and ground state.", "Learned potentials relaxed some other structures of this formula and put them higher, and DFT didn't calculate them, so one may still be lower.", "In its magnetic order, a distortion strains the crystal by up to 0.2%, which is averaged out in the structure that is given."]}}